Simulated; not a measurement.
{"formula": "SrPt4P6", "space_group": "C2/c", "property": "band gap under pressure", "method": {"name": "r²SCAN, from cells of slightly less and more volume with the shape and atoms relaxed, at 0 K", "program": "dft", "known_error": "In our tests of r²SCAN on nine mostly stiff crystals without moments, the gap's dE/d ln V was on average 1.0 eV from the measured one and its dE/dP 7 meV per GPa, though a soft crystal's error per GPa can be many times that."}, "notes": ["The slopes leave out spin–orbit coupling, which can change them."], "caution": "Some of these results are doubtful; see the notes after them.", "structure": {"cell": {"a": 8.299, "b": 8.016, "c": 11.497, "beta": 90.66}, "sites": [["Sr", "4e", 0, 0.0994, 0.25], ["Pt", "4a", 0, 0, 0], ["Pt", "4b", 0, 0.5, 0], ["Pt", "8f", 0.2148, 0.2076, 0.7502], ["P", "8f", 0.1094, 0.4794, 0.6947], ["P", "8f", 0.1376, 0.2461, 0.9488], ["P", "8f", 0.2493, 0.365, 0.447]], "relaxed_in": "r²SCAN", "starting_structure": "a calculated one from the Materials Project"}, "values": {"gap_slope_with_pressure_meV_per_GPa": 1.0, "gap_slope_with_log_volume_eV": -0.15, "least_direct_gap_slope_with_log_volume_eV": -0.94, "hydrostatic_bulk_modulus_GPa": 154}, "ground_state": {"method": "r²SCAN", "program": "dft", "energy_above_hull_meV_per_atom": 0, "band_gap_eV": 0.53, "band_gap_with_spin_orbit_eV": 0.58, "magnetic_order": "none"}, "notes_on_the_results": {"notes": ["With 2% less and more volume (steps of 0.02 in ln V), and the shape and atoms relaxed, the pressure changes by +3.23 and −2.94 GPa, which is a bulk modulus of 154 GPa. Each 1% of volume changes a by 0.36%, b by 0.29% and c by 0.35%, and the angles too.", "The r²SCAN gap changes by +2 meV when squeezed and by −4 meV when stretched, so dE/d ln V is −0.15 eV and dE/dP is 1.0 meV per GPa.", "The least direct gap changes by +18 meV when squeezed and by −19 meV when stretched, so its dE/d ln V is −0.94 eV and its dE/dP is 6.1 meV per GPa.", "A slope of under 1 eV in the volume is within the method's error, so even its sign is unsure.", "The remaining notes are on the crystal's structure and ground state.", "At its size, the gap in r²SCAN is typically 20 to 40% too narrow, by our tests, and can be under half the real one."]}, "run_times": {"this_property": ["r²SCAN relaxation in a fixed cell, 7 runs (22 atoms, 100 k-points): from 13 s (1 step) to 32 s (4 steps) on 16 vCPUs (AMD EPYC), summing to 2.8 min.", "r²SCAN single point with band energies, 3 runs (22 atoms, bands at 41 k-points): from 11 s to 13 s (both of those: 72 k-points) on 16 vCPUs (AMD EPYC), summing to 37 s.", "Together these used 54 vCPU-minutes."]}}